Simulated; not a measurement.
{"property": "core-level binding energies and their shifts (XPS)", "surface": "hydroxylated monoclinic HfO₂(-111), with 2.3 terminal OH and 2.3 bridging OH per nm²", "species": "AlEt3 (triethylaluminium), adsorbed whole. Its Al is bonded to 1 O of the surface; 1 of its C is bonded to 1 Hf of the surface. Within the slab 1 O–H bond opened and 1 O–H bond formed.", "structure_from": "r²SCAN+rVV10 in our DFT code relaxed it, after a search with a learned potential. It's the lowest structure found in which the adsorbate stays whole, and its reactions, which may lead lower, weren't searched for. In that functional it lies at -2.25 eV from the clean slab and the free adsorbate.", "series": ["Core levels after adsorption of compounds of Al on hydroxylated monoclinic HfO₂(-111), with 2.3 terminal OH and 2.3 bridging OH per nm², changing the ligands", "Core levels after adsorption of AlEt3 on hydroxylated crystalline oxides, changing the oxide", "Core levels after adsorption of AlEt3 on hydroxylated HfO₂, changing its form and face", "Core levels after adsorption of AlEt3 on the metals, nitrides and oxides that meet in selective deposition, changing the surface", "Core levels after adsorption of AlEt3 on monoclinic HfO₂(-111), changing how the surface is ended"], "slab": "The slab was cut from the bulk crystal, with 3 trilayers, of which the lowest is held. Water was split on it, at places that were sought with the learned potential PET-MAD and ranked in r²SCAN+rVV10. Its back has the same ending, which is held too. Here its cell has 27 H, 78 O, 36 Hf, Al and 6 C in all, on 1.31 nm², which makes 0.76 of the added species per nm². A terminal OH can lean over to bridge two Hf at almost no change of energy, so an adsorbate can move it. On the like face of ZrO₂ every OH is bridging.", "definition": "A binding energy is the energy that takes one electron out of that atom's core shell, with the other electrons relaxed and the nuclei held, as in the main line of an X-ray photoelectron spectrum (XPS). It counts from the clean face's vacuum level, with the substrate's own lines held where they are on the clean face, as spectra are aligned in practice. A measured spectrum counts from the sample's Fermi level, and so lies several eV lower, so it's the distances between the lines here, the substrate's included, that compare with one. A shift is this line less the other, so that a positive one is a higher binding energy. Its initial-state part is the change in the depth of the shell's Kohn–Sham level without a hole, and its final-state part is the rest, which is negative where the hole is better screened. Satellites, multiplets and vibrations are left out.", "method": "Plane-wave PAW DFT in VASP 6.6.1, in r²SCAN, HSE06 and PBEsol, all on that one structure, with a cutoff of 450 eV, real-space projectors, Gaussian smearing of 0.05 eV, the Γ point, and the Coulomb kernel cut off across the vacuum. The PAW files are H, O, Hf_sv_GW, Al_GW and C. Each energy is the difference of two self-consistent total energies, with and without the hole (ΔSCF). The hole is spherical and has no spin, and the rest of the core is frozen. The runs have no spin. The electron leaves the slab. Our own classical correction turns the thin slab, with a hole in every cell, into a thick solid with one hole. It treats the hole as a charge in a layered dielectric (after Komsa and Pasquarello, Phys. Rev. Lett. 110, 095505, 2013), whose permittivity is the slab's own answer to a field in r²SCAN. With a hole the bands' fillings are held, with few or no empty bands, so VASP's warnings of too few bands and of their order are expected. The energy is minimised until a step gains under 3 meV, or for at most 16 steps (twice, if those still gain over 30), in PBEsol from the ground state's orbitals, and then in each other functional from the last one's. That aims at the state which grows out of the ground state, though where the hole pulls an empty level down, electrons can drift into it. Charges are Bader's, from critic2, and count the hole's own. They're only a rough guide to a shift, since a hole makes its atom's basin swell, and the border between two atoms of one element moves easily. So a species' gain of Bader electrons overstates what the hole draws from the slab, most of all where its atom is bonded to the surface. A bond here is a distance within about 0.4 Å of the sum of two covalent radii.", "scale": "The calculation gives only differences, so each functional is made to match one measured line of each element, which no shift depends on: Al 2p3/2 at 72.7 eV from the Fermi level in aluminium (as given by Preobrajenski et al., 2021), with HSE06 made to match r²SCAN on AlCl3 gas instead; C 1s at 290.84 eV in CH4 gas (as given by Wang and Chong, 2025); Hf 4f7/2 at 14.2 eV from the Fermi level in hafnium (as given by the X-Ray Data Booklet), with HSE06 made to match r²SCAN on HfCl4 gas instead; O 1s at 539.9 eV in H2O gas (as given by Ozaki et al., 2016). ", "known_errors": "Our lab check was on OH, water and small molecules on oxides, half of them on TiO₂. r²SCAN missed 14 measured shifts between two lines of one element in one sample by 0.30 eV on average, or 11% of their mean size (HSE06 by 0.31 eV and PBEsol by 0.29 eV), and by 1.1 at most, and had the right sign in 14 of the 14 of 0.2 eV or more. It missed 4 distances between lines of unlike elements by 0.34 eV on average, or 0.16% (HSE06 by 0.26 eV and PBEsol by 0.53 eV), and by 0.5 at most. That met our own marks. It had no case like this one, with such a species on this sort of substrate, so these values' errors may be larger. A transition metal's own line in a compound is less sure: r²SCAN missed 6 measured shifts of Ti, Cr, Fe and Co between gases by 0.45 eV on average, or 18% (HSE06 by 0.30 eV). The scale of Al and Hf is set in a metallic crystal, and carries over to other materials less well. On such scales r²SCAN's binding energies of gases were off from measurements by -0.1 to +0.1 eV for Sn, -1.2 to -0.3 eV for Ti, -1.1 to -0.3 eV for Cr, +0.3 to +0.4 eV for Fe and +0.2 to +0.9 eV for Co (at most 0.3%), and no other element was tested. A distance between such a line and another element's has that error too, and shifts between like compounds should be surer. On the molecules by which we chose the PAW files, r²SCAN's shifts differed on average from those of all-electron PySCF, whose whole core relaxes, by 0.15 eV for Al (6%; 6 molecules; 0.09 eV in the final-state part alone), 0.05 eV for C (1%; 10 molecules; 0.03 eV in the final-state part alone), 0.04 eV for Hf (2%; 3 molecules; 0.25 eV in the final-state part alone) and 0.03 eV for O (2%; 8 molecules; 0.05 eV in the final-state part alone). In tests on a few insulators and semiconductors, a line moved by 0.03 eV on average and 0.16 at most with the holes twice as far apart, at the same coverage (21 holes, in PBEsol); by 0.03 eV on average and 0.10 at most with a thicker slab (9 holes, in PBEsol); by 0.01 eV on average and 0.08 at most with a finer k-mesh (15 holes, in PBEsol); by 0.03 eV on average and 0.13 at most with a cutoff of 600 eV and exact projectors (9 holes, in r²SCAN). Between our thin slabs of one compound, the distance of the substrate's own lines from each other varies by up to about 0.4 eV (0.7 in SrTiO₃). No shift of a surface species from a free molecule was checked against measurements, and such a one also has the error of the face's vacuum level. The lines are for this coverage, and include the field of the species in the other cells. In three PBEsol tests outside metals, a quarter of the coverage moved a line by 0.14 to 0.37 eV, or 14 to 27% of the species' change to the vacuum level. A line also depends on its structure: bonds 0.02 Å shorter moved one molecule's Hf 4f by 0.22 eV.", "substrate": {"about": "Its own lines are of a hole on one atom near the clean slab's middle, which is only 5 Å under its outermost atoms, moved by their initial-state shifts to the mean of that element's atoms there.", "binding_energy_eV": {"Hf 4f7/2": {"r²SCAN": 21.33, "HSE06": 21.31, "PBEsol": 20.97}, "O 1s": {"r²SCAN": 535.2, "HSE06": 535.2, "PBEsol": 535.35}}, "standard_deviation_of_those_atoms'_levels_in_r²SCAN_eV": {"Hf": 0.05, "O": 0.21}, "electronic_permittivity_in_the_slab's_middle_in_r²SCAN": 4.5, "change_of_the_vacuum_level_from_the_clean_face's_in_r²SCAN_eV": 0.09}, "lines": [{"line": "Al 2p3/2", "atom": "Al1", "which_is": "Al in AlEt3, bonded to 3 C, and to O of the surface", "atoms_like_it_with_itself": 1, "bond_lengths_ang": {"C": [1.98, 2.01, 2.09], "surface O": [1.83]}, "height_over_the_clean_face's_outermost_heavy_atom_ang": 0.9, "binding_energy_eV": {"r²SCAN": 77.33, "HSE06": 77.27, "PBEsol": 77.24}, "shifts": [{"from": "free AlEt3's Al bonded to 3 C", "eV": {"r²SCAN": -1.57, "HSE06": -1.6, "PBEsol": -1.64}, "initial-state_part_in_r²SCAN_eV": -0.25, "final-state_part_in_r²SCAN_eV": -1.32}], "in_r²SCAN": {"bader_charge_without_and_with_the_hole_e": [2.32, 2.4], "species'_gain_of_bader_electrons_with_the_hole": 0.22, "correction_for_the_hole's_images_already_included_eV": 2.72}}, {"line": "C 1s", "atom": "C2", "which_is": "C in AlEt3, bonded to 2 H, C and Al, and to Hf of the surface", "atoms_like_it_with_itself": 1, "bond_lengths_ang": {"H": [1.1, 1.11], "C": [1.54], "Al": [2.09], "surface Hf": [2.6]}, "height_over_the_clean_face's_outermost_heavy_atom_ang": 0.9, "binding_energy_eV": {"r²SCAN": 288.67, "HSE06": 288.72, "PBEsol": 288.76}, "shifts": [{"from": "free AlEt3's C bonded to 2 H, C and Al", "eV": {"r²SCAN": -0.69, "HSE06": -0.68, "PBEsol": -0.72}, "initial-state_part_in_r²SCAN_eV": 0.71, "final-state_part_in_r²SCAN_eV": -1.4}], "in_r²SCAN": {"bader_charge_without_and_with_the_hole_e": [-0.63, -1.3], "species'_gain_of_bader_electrons_with_the_hole": 0.18, "correction_for_the_hole's_images_already_included_eV": 2.67}}, {"line": "C 1s", "atom": "C3", "which_is": "C in AlEt3, bonded to 2 H, C and Al", "atoms_like_it_with_itself": 1, "bond_lengths_ang": {"H": [1.1, 1.1], "C": [1.54], "Al": [1.98]}, "height_over_the_clean_face's_outermost_heavy_atom_ang": 2.4, "binding_energy_eV": {"r²SCAN": 288.0, "HSE06": 288.04, "PBEsol": 288.12}, "shifts": [{"from": "free AlEt3's C bonded to 2 H, C and Al", "eV": {"r²SCAN": -1.36, "HSE06": -1.35, "PBEsol": -1.36}, "initial-state_part_in_r²SCAN_eV": -0.41, "final-state_part_in_r²SCAN_eV": -0.95}], "in_r²SCAN": {"bader_charge_without_and_with_the_hole_e": [-0.61, -1.29], "species'_gain_of_bader_electrons_with_the_hole": 0.12, "correction_for_the_hole's_images_already_included_eV": 2.9}}, {"line": "C 1s", "atom": "C4", "which_is": "C in AlEt3, bonded to 2 H, C and Al", "atoms_like_it_with_itself": 1, "bond_lengths_ang": {"H": [1.1, 1.1], "C": [1.54], "Al": [2.01]}, "height_over_the_clean_face's_outermost_heavy_atom_ang": 1.0, "binding_energy_eV": {"r²SCAN": 288.13, "HSE06": 288.18, "PBEsol": 288.23}, "shifts": [{"from": "free AlEt3's C bonded to 2 H, C and Al", "eV": {"r²SCAN": -1.23, "HSE06": -1.22, "PBEsol": -1.25}, "initial-state_part_in_r²SCAN_eV": 0.09, "final-state_part_in_r²SCAN_eV": -1.32}], "in_r²SCAN": {"bader_charge_without_and_with_the_hole_e": [-0.55, -1.3], "species'_gain_of_bader_electrons_with_the_hole": 0.14, "correction_for_the_hole's_images_already_included_eV": 2.7}}, {"line": "C 1s", "atom": "C5", "which_is": "C in AlEt3, bonded to 3 H and C", "atoms_like_it_with_itself": 3, "bond_lengths_ang": {"H": [1.09, 1.09, 1.09], "C": [1.54]}, "height_over_the_clean_face's_outermost_heavy_atom_ang": 2.4, "binding_energy_eV": {"r²SCAN": 289.29, "HSE06": 289.31, "PBEsol": 289.3}, "shifts": [{"from": "free AlEt3's C bonded to 3 H and C", "eV": {"r²SCAN": -1.06, "HSE06": -1.05, "PBEsol": -1.07}, "initial-state_part_in_r²SCAN_eV": 0.0, "final-state_part_in_r²SCAN_eV": -1.06}], "in_r²SCAN": {"bader_charge_without_and_with_the_hole_e": [0.0, -1.08], "species'_gain_of_bader_electrons_with_the_hole": 0.11, "range_of_the_like_atoms'_initial-state_shifts_from_this_one_eV": [-0.1, 0.26], "correction_for_the_hole's_images_already_included_eV": 2.9}}, {"line": "Hf 4f7/2", "atom": "Hf6", "which_is": "surface Hf bonded to 6 O, and to C of the species", "atoms_like_it_with_itself": 1, "bond_lengths_ang": {"O": [2.06, 2.07, 2.15, 2.15, 2.17, 2.24], "species C": [2.6]}, "height_over_the_clean_face's_outermost_heavy_atom_ang": -1.6, "binding_energy_eV": {"r²SCAN": 21.35, "HSE06": 21.36, "PBEsol": 20.97}, "shifts": [{"from": "the substrate's own line", "eV": {"r²SCAN": 0.03, "HSE06": 0.05, "PBEsol": 0.0}, "initial-state_part_in_r²SCAN_eV": 0.06, "final-state_part_in_r²SCAN_eV": -0.03}], "in_r²SCAN": {"bader_charge_without_and_with_the_hole_e": [2.63, 2.72], "correction_for_the_hole's_images_already_included_eV": 2.44}}, {"line": "O 1s", "atom": "O7", "which_is": "surface O bonded to 2 Hf, and to Al of the species", "atoms_like_it_with_itself": 1, "bond_lengths_ang": {"Hf": [2.09, 2.17], "species Al": [1.83]}, "hydrogen_bonds": ["accepted from O, 1.68 Å from the H"], "height_over_the_clean_face's_outermost_heavy_atom_ang": -0.6, "binding_energy_eV": {"r²SCAN": 535.32, "HSE06": 535.28, "PBEsol": 535.43}, "shifts": [{"from": "the substrate's own line", "eV": {"r²SCAN": 0.12, "HSE06": 0.09, "PBEsol": 0.08}, "initial-state_part_in_r²SCAN_eV": -0.19, "final-state_part_in_r²SCAN_eV": 0.31}], "in_r²SCAN": {"bader_charge_without_and_with_the_hole_e": [-1.45, -0.87], "correction_for_the_hole's_images_already_included_eV": 2.5}}, {"line": "O 1s", "atom": "O8", "which_is": "surface O bonded to 2 H and Hf", "atoms_like_it_with_itself": 1, "bond_lengths_ang": {"H": [0.96, 1.0], "Hf": [2.25]}, "hydrogen_bonds": ["donated to O, 1.68 Å from the H"], "height_over_the_clean_face's_outermost_heavy_atom_ang": 0.1, "binding_energy_eV": {"r²SCAN": 538.6, "HSE06": 538.61, "PBEsol": 538.48}, "shifts": [{"from": "the substrate's own line", "eV": {"r²SCAN": 3.4, "HSE06": 3.42, "PBEsol": 3.13}, "initial-state_part_in_r²SCAN_eV": 1.69, "final-state_part_in_r²SCAN_eV": 1.71}], "in_r²SCAN": {"bader_charge_without_and_with_the_hole_e": [-1.32, -0.95], "correction_for_the_hole's_images_already_included_eV": 2.53}}], "agreement_of_the_functionals": {"shifts_whose_sign_they_agree_on": 6, "shifts_whose_sign_they_disagree_on": 0, "other_shifts_within_0.1_eV_of_zero_in_one_or_more": 2, "their_mean_span": "0.07 eV, or 6% of the shifts' mean size"}, "clean_face's_top_atoms'_binding_energies_in_r²SCAN_eV": ["O bonded to H and Hf, 0.0 Å deep: 535.96", "Hf bonded to 7 O, 1.9 Å deep: 21.28", "Hf bonded to 7 O, 2.2 Å deep: 21.59", "O bonded to H and 2 Hf, 0.6 Å deep: 536.22", "O bonded to 3 Hf, 1.3 Å deep: 534.75", "O bonded to 3 Hf, 1.2 Å deep: 535.15", "Hf bonded to 6 O, 1.9 Å deep: 21.52", "O bonded to 4 Hf, 2.8 Å deep: 535.51", "O bonded to 3 Hf, 2.0 Å deep: 534.75", "O bonded to 3 Hf, 1.7 Å deep: 535.11", "O bonded to 3 Hf, 3.2 Å deep: 535.19"], "structure": {"about": "In Å, with z along the outward normal. The atoms with lines are numbered, and the rest of the species and the slab's nearest atoms follow.", "cell_ang": [[11.87, 0.0, 0.0], [-4.945, 11.033, 0.0], [0.0, 0.0, 25.0]], "atoms": ["Al1 0.00 0.00 0.00", "C2 -1.53 1.42 0.05", "C3 1.25 0.33 1.50", "C4 -0.76 -1.86 0.07", "C5 -0.88 -2.46 1.48", "Hf6 -0.88 1.49 -2.47", "O7 0.84 0.57 -1.52", "O8 2.17 2.78 -0.84", "C -1.15 2.73 0.75", "H -2.02 3.35 0.98", "H -0.64 2.52 1.69", "H -0.46 3.34 0.16", "H -2.41 1.60 -0.59", "H -2.00 0.76 0.80", "C 2.50 -0.55 1.35", "H 3.06 -0.29 0.44", "H 3.19 -0.46 2.19", "H 2.24 -1.61 1.26", "H 0.76 0.11 2.46", "H 1.55 1.39 1.57", "H 0.10 -2.52 1.96", "H -1.51 -1.84 2.13", "H -1.30 -3.46 1.48", "H -1.77 -1.87 -0.37", "H -0.13 -2.56 -0.51", "H 3.01 2.59 -0.41", "H 1.66 1.92 -0.94", "H -3.41 -0.64 -0.32", "O 0.16 0.63 -4.03", "O 0.43 3.08 -2.74", "Hf 1.86 -0.31 -3.12", "O -2.65 1.56 -3.68", "O -1.80 -0.45 -2.38", "O -1.94 3.42 -2.10", "Hf 2.41 3.61 -2.92", "O 1.47 -4.32 -0.90", "O 0.66 -1.93 -2.73", "Hf -1.37 -2.48 -2.78", "O 3.69 -0.33 -2.06", "O 4.41 3.26 -2.18", "O -4.15 -0.64 -0.92", "O -2.61 -4.06 -2.05", "O -0.25 -4.30 -2.87", "H 2.27 -4.36 -0.37", "O 2.85 1.66 -3.55", "Hf -3.86 -0.07 -2.85", "Hf 1.74 -3.75 -2.84", "H -4.92 -2.21 -1.13", "O 1.35 5.43 -2.58"]}, "run_times": ["the ground state of a slab in VASP, in PBEsol and then r²SCAN and then HSE06, with its answer to a field (148 atoms): 4,275 s on 16 vCPUs (AMD EPYC).", "a core hole of a slab in VASP, in PBEsol and then r²SCAN and then HSE06, 8 runs (148 atoms): 2,257 to 3,350 s each on 16 vCPUs (AMD EPYC, Intel Xeon)."]}